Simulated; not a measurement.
{"formula": "Rb2LiAgF6", "space_group": "Fm-3m", "property": "magnetic ground state among collinear orders", "method": {"name": "r²SCAN", "program": "dft", "known_error": "On insulators without a U in our tests, it told rightly whether a magnet has a net moment or is an antiferromagnet in 124 of 135, missed measured ordered moments by 0.4 μB on average, and gave an order to 9 of 22 that really have none. Its competing phases and elements may have used any of our builds. Put on one zero, their energies agreed within 0.13 meV per atom in nine of ten, but about one magnetic run in fifty ended in another state."}, "notes": ["The moments are spins alone, and a site's is that within a sphere whose radius is about 0.4 of its atom's shortest bond."], "caution": "Some of these results are doubtful; see the notes after them.", "structure": {"cell": {"a": 8.337}, "sites": [["Rb", "8c", 0.25, 0.25, 0.25], ["Li", "4a", 0, 0, 0], ["Ag", "4b", 0.5, 0.5, 0.5], ["F", "24e", 0.2499, 0, 0]], "relaxed_in": "r²SCAN", "starting_structure": "a calculated one from the Alexandria database"}, "values": {"magnetic_order": "antiferromagnetic", "kind_of_order_is_decided_in_this_method": true, "net_moment_μB_per_formula_unit": 0.0, "site_moments_μB": {"Ag": [0.95, -0.95], "F": [0.16, -0.16]}, "list_of_orders": [{"order": "the ground state's order (spins opposed in 2/3 of the Ag–Ag pairs at 5.90 Å)", "energy_meV_per_magnetic_atom": -10.7}, {"order": "spins opposed in half of the Ag–Ag pairs at 5.90 Å", "energy_meV_per_magnetic_atom": -8.2}, {"order": "parallel spins", "energy_meV_per_magnetic_atom": 0}, {"order": "no moments", "energy_meV_per_magnetic_atom": 578}]}, "ground_state": {"method": "r²SCAN", "program": "dft", "energy_above_hull_meV_per_atom": 0}, "notes_on_the_results": {"notes": ["By their coarse meshes of k-points, the list's energies can be several meV off.", "Spins are opposed in 2/3 of the Ag–Ag pairs at 5.90 Å and in none at 8.34 Å. The spins form alternating (100) layers, 4.2 Å apart.", "This is the lowest state found from four collinear starts. The list's distances and energies, per Ag, are from rougher runs with fewer k-points, on the structure relaxed from parallel spins. With the full k-points, and relaxed only where that promised a gain, this state lies 10.7 meV per Ag below parallel spins. Relaxing this order promised next to no gain, so its structure is the one to which the parallel start relaxed. In the list, the state at +578 is a metal.", "Without a U, the gap in r²SCAN of a compound with moments on an open d shell can be several times too narrow."]}}